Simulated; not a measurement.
{"formula": "Cs2UI4F2", "space_group": "C2/m", "property": "magnetic ordering temperature, exchange couplings and magnons", "method": {"name": "r²SCAN+U (U = 1 eV on uranium) fit to collinear orders' energies, with a classical Monte Carlo", "program": "The DFT code and UppASD 6.0.2", "known_error": "Our tests had too few crystals with such spins to give its error."}, "notes": ["These values belong to the calculated collinear order, which may well not be the real one, and another order would have others.", "The couplings are from the energies of collinear orders, with the relaxed crystal held. 12 runs were made, in cells of up to 36 atoms. The k-meshes have 8 to 18 points.", "The remaining notes are on the crystal's structure and ground state.", "The ground state's moments on uranium are the spins alone, without the orbital moments that spin–orbit coupling brings. The real moments on uranium, and their order, may be quite different, or they may vanish.", "In our tests on UO₂, CeO₂ and CeF₃, the gap in r²SCAN+U was about 1 to 3 eV too narrow (against the measured gaps in Chen and Kaltsoyannis, J. Phys. Chem. C 126, 11426, 2022; Lukens et al., Chemical Science, 2023; and Itoh et al., Journal of Luminescence, 2009).", "With spin–orbit coupling a gap in r²SCAN+U is usually too narrow, so it needn't be nearer the real one than the gap without.", "r²SCAN+U can choose the wrong magnetic order, or give one to a crystal that really has none."], "caution": "Some of these results are doubtful; see the notes after them.", "values": {"curie_temperature_K": null}, "structure": {"cell": {"a": 13.379, "b": 8.81, "c": 6.575, "beta": 93.72}, "sites": [["Cs", "4i", 0.349, 0, 0.7214], ["U", "2a", 0, 0, 0], ["I", "8j", 0.1102, 0.2531, 0.7731], ["F", "4i", 0.1164, 0, 0.2168]], "relaxed_in": "r²SCAN+U (U = 1 eV on uranium)", "starting_structure": "a calculated one from the Alexandria database"}, "ground_state": {"method": "r²SCAN+U", "program": "dft", "energy_above_hull_meV_per_atom": 46, "magnetic_order": "ferromagnetic", "kind_of_order_is_decided_in_this_method": false}, "notes_on_the_results": {"notes": ["The fit is too poor for any of the figures below to be given as a value. Such a misfit comes from couplings of more than two spins, from orbitals that are filled differently in different orders, or from longer couplings than could be fitted.", "They are fitted to E = −Σ J e·e over pairs of unit vectors, so a positive J favours parallel spins. There are 3 couplings, out to 8.8 Å, which take in those of longer bonds. The fit misses the energies by 0.00 meV per spin, where those energies span 0.02 meV per spin. The spins are U 2.0 μB, by the orders' net moments. Spin–orbit coupling is left out, and the functional describes the f moments of U badly, so what follows may be far from the truth.", "No coupling reaches 0.01 meV, so its spins are as good as free, and there are no values.", "The remaining notes are on the crystal's structure and ground state.", "The magnetic order is undecided, since the lowest states are too close to rank with confidence.", "The gap depends on the order: in r²SCAN+U and on the same k-points, another state, with opposed spins and no net moment, has a gap that is 0.08 eV wider."]}, "run_times": {"this_property": ["r²SCAN+U single point, 8 runs (spin-polarised): from 26 s (18 atoms, 18 k-points) to 2.9 min (36 atoms, 8 k-points) on 16 vCPUs, summing to 10 min.", "r²SCAN+U single point, 4 runs (18 atoms, spin-polarised): from 89 s (12 k-points) to 2.8 min (16 k-points) on 4 vCPUs (Intel Xeon), summing to 8.7 min.", "Together these used 3.3 vCPU-hours."]}}